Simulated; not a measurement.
{"material": "amorphous SiO₂/largely crystalline HfO₂ with an oxide layer of 50% Al and 50% Tm", "family": "dipole layers between amorphous silica and largely crystalline hafnia", "design": {"dopant": "Tm", "codopant": "Al", "share": 50}, "added_cations_1e14_per_cm2": {"Al": 3.63, "Tm": 3.63}, "method": "Learned potentials made this structure. NEP89 quenched the two films, and PET-MAD relaxed them, and then, with every mass set to 25 u, melted the middle of the stack at 5000 K, held it at 3200 K for 4.5 ps, cooled it to 1400 K in 9 ps and then to 100 K, and relaxed it. r²SCAN in our DFT code at 500 eV (PAW, Γ point, dipole correction) then relaxed it for up to 12 steps, towards 0.12 eV/Å. Atoms tagged 0 stayed where the potentials put them, and those tagged 2 moved as one body. The undoped stacks' and crystalline oxides' values were calculated beforehand in our DFT code, with the same PAW files. A threshold shift is the vacuum step of a blank, which is the same stack with a layer of HfO₂, less this stack's. The learned potential is poor for open 4f shells, so it melted Lu in place of Tm, and only the DFT relaxation tells the two apart. There Tm is trivalent, with its 4f electrons held in the core, so their levels are left out of the gap.", "check_against_measurements": "This method missed its check: for six elements, differences between mean shifts were 0.32 V off, where 0.25 was allowed and predicting no change gives 0.44. That supports a large change's direction, and not its size. The other quantities are unchecked. Measured with Al alone, in other stacks: +40 mV for each 10¹⁴/cm² (Suarez-Segovia et al., IEEE Electron Device Letters), and +0.12 V for 0.56 nm of its oxide (Zheng et al., IEEE Transactions on Electron Devices, 2022). No measured shift was compared for Tm.", "limits": "There is no silicon channel, gate metal or fixed charge, and the layer was put at the interface by hand. The potentials have no explicit long-range electrostatics. PET-MAD's energies favour large dipoles more than r²SCAN's do, so it probably exaggerates differences between layers. The slab's free faces can set its gap. The melt's height is fixed by an assumed volume for each oxide, which the added thickness mostly repeats.", "note": "This is one small glass. Its step scatters from glass to glass by 0.6 to 1.2 V, depending on the layer, so only the mean of many is a prediction. A state's shares are as our DFT code divides it among the atoms, and another division would give other shares.", "caution": "Some of these results are doubtful; see the notes after them.", "zero_of_the_shifts": "The blank only adds HfO₂ to HfO₂, which should shift nothing, yet its vacuum step lies 0.26 ± 0.05 V from that of the stack with no layer, for an unknown cause. So the zero of these shifts is unsure by about that much, and those from the blank were mostly more negative than the measured ones. This layer's mean shift is negative from the blank and positive from the stack with no layer, so the calculation doesn't show which way it moves a threshold.", "threshold_shift_of_all_cells_V": {"mean": -0.088, "standard_error": 0.086, "cells": 127, "mean_from_the_stack_with_no_layer": 0.173}, "r2SCAN": {"vacuum_step_hafnia_less_silica_eV": -1.223, "slab_gap_eV": 4.342, "highest_filled_state_shares": {"Si": 0.0, "O": 0.94, "Hf": 0.05, "Al": 0.01, "Tm": 0.0}, "lowest_empty_state_shares": {"Si": 0.0, "O": 0.4, "Hf": 0.6, "Al": 0.0, "Tm": 0.0}, "threshold_shift_V": -0.149, "largest_force_left_eV_per_angstrom": 0.081, "dopants": {"Al": {"effective_coordination_number": 4.86, "oxygen_bond_angstrom": 1.849, "share_of_its_oxygens_on_Si": 0.06, "share_of_its_oxygens_on_Hf": 0.76}, "Tm": {"effective_coordination_number": 5.14, "oxygen_bond_angstrom": 2.214, "share_of_its_oxygens_on_Si": 0.26, "share_of_its_oxygens_on_Hf": 0.58}}, "Si_O_Si_bridges": 45, "oxygens_on_one_Si": 6, "O_O_bonds": 0}, "structure_from_the_learned_potentials": {"cell_angstrom": [10.5, 10.5, 29.0], "elements": "Si Si Si O Si O Si O O O O Si Si Si Si O O Si O Si Si O O Si O Si O O Si O O Si O Si O Si Si O Si Si Si O O O O O O O O Si O O O O Si O O O O O O O O O O O O O O O O O O Hf Hf O O O O O O O O O Hf O O O O O O O O Hf O O O Hf O Hf O O Hf O Hf Hf Hf O O O Hf O O Hf Hf O O Hf O O Hf Hf O O O Hf Hf O O Hf Hf O Hf O O O O Hf Hf O O Hf O O Al O O Tm Al O O O Tm Al O O Al O O O O O Tm Tm", "tags": "10111100011101110101110110100110100001000111000001010100100100000101011121111211211122212221211122121122112222222211222211212111121121211212122111111111111111111111", "positions_angstrom": [[1.733, 7.066, 11.228], [4.583, 10.281, 6.277], [5.653, 6.048, 11.188], [8.239, 3.032, 14.533], [8.76, 1.646, 13.889], [8.192, 3.945, 10.289], [7.96, 3.932, 8.662], [3.571, 0.845, 5.519], [2.392, 4.998, 7.781], [2.384, 1.085, 12.636], [5.833, 6.852, 9.81], [8.387, 5.191, 11.29], [2.43, 1.911, 6.036], [3.603, 0.681, 11.62], [4.513, 3.151, 10.611], [3.061, 0.71, 10.065], [4.439, 0.126, 7.88], [1.888, 4.098, 12.129], [9.932, 1.533, 7.535], [0.823, 1.563, 12.476], [9.006, 0.152, 11.451], [1.375, 5.608, 11.814], [4.771, 2.489, 9.058], [3.924, 8.271, 12.676], [5.409, 4.472, 10.853], [3.667, 1.329, 8.681], [2.804, 6.781, 10.013], [2.744, 3.464, 5.608], [8.448, 7.494, 6.834], [8.464, 0.363, 14.784], [4.246, 9.742, 12.018], [3.612, 7.319, 6.564], [0.402, 7.86, 10.648], [7.721, 10.218, 6.095], [0.664, 5.128, 5.915], [2.115, 6.365, 8.612], [6.062, 6.389, 8.302], [0.115, 0.364, 11.69], [2.249, 4.91, 6.156], [8.604, 1.15, 8.389], [9.87, 1.815, 5.931], [3.06, 3.75, 11.041], [8.632, 9.172, 11.943], [8.815, 6.442, 10.324], [9.361, 3.34, 5.594], [0.924, 1.578, 5.466], [7.606, 2.42, 8.204], [9.434, 7.773, 8.111], [8.337, 8.736, 5.793], [9.998, 7.112, 9.473], [4.711, 6.505, 7.442], [4.741, 1.873, 11.621], [7.852, 10.403, 7.708], [8.28, 1.318, 12.374], [9.651, 4.77, 6.338], [9.295, 4.494, 7.91], [0.575, 6.052, 8.956], [6.132, 10.405, 5.75], [3.072, 6.178, 5.508], [9.288, 5.127, 12.592], [4.128, 8.732, 5.978], [7.008, 7.414, 7.528], [8.808, 6.131, 6.003], [6.715, 4.896, 8.292], [2.352, 7.602, 7.574], [4.31, 8.189, 14.2], [8.712, 0.802, 5.352], [2.342, 8.022, 12.361], [2.51, 1.845, 7.663], [8.797, 0.659, 9.909], [7.072, 5.941, 11.991], [0.757, 2.996, 11.705], [8.656, 1.682, 23.575], [3.14, 7.097, 19.471], [8.595, 10.459, 19.41], [7.34, 1.684, 19.425], [10.237, 0.026, 18.112], [8.625, 3.432, 21.62], [8.409, 5.124, 15.784], [9.788, 5.156, 19.973], [0.971, 8.668, 23.648], [4.493, 8.667, 20.011], [7.088, 3.686, 17.805], [2.115, 1.506, 19.347], [4.78, 5.17, 22.104], [8.659, 8.674, 23.584], [8.623, 10.421, 21.628], [4.423, 6.931, 17.832], [5.9, 3.423, 21.808], [3.41, 1.674, 23.587], [8.628, 6.932, 21.619], [4.6, 1.727, 19.999], [0.655, 6.926, 21.819], [3.28, 3.289, 19.528], [4.413, 3.449, 17.862], [7.143, 5.206, 19.801], [3.411, 8.665, 23.575], [7.369, 6.923, 23.201], [5.82, 8.684, 16.193], [10.036, 5.178, 22.106], [10.42, 1.898, 13.831], [9.652, 6.487, 17.855], [7.364, 3.428, 23.201], [3.376, 6.904, 21.627], [8.402, 6.891, 19.535], [3.374, 10.474, 19.534], [10.036, 8.673, 22.118], [3.37, 10.427, 21.63], [3.371, 3.414, 21.621], [3.409, 5.161, 23.581], [10.036, 1.676, 22.113], [0.969, 1.676, 23.643], [0.966, 5.176, 23.639], [7.367, 10.425, 23.209], [7.644, 9.484, 15.854], [1.535, 2.216, 16.445], [0.648, 3.426, 21.822], [2.12, 10.421, 23.218], [6.22, 8.671, 23.632], [0.649, 10.423, 21.835], [8.422, 3.462, 19.492], [5.765, 5.182, 18.254], [6.215, 5.174, 23.63], [7.257, 10.462, 17.663], [8.656, 5.182, 23.571], [4.794, 6.962, 15.706], [5.926, 1.712, 17.876], [7.086, 6.784, 17.792], [9.748, 3.499, 17.961], [2.119, 6.917, 23.211], [0.37, 8.416, 18.01], [1.638, 3.902, 18.668], [4.779, 1.675, 22.11], [9.857, 8.537, 19.921], [6.217, 1.68, 23.634], [9.784, 1.751, 19.996], [7.406, 8.719, 19.693], [4.787, 8.669, 22.108], [0.572, 1.944, 18.102], [5.895, 10.424, 21.824], [2.15, 8.952, 19.034], [2.12, 3.422, 23.209], [5.901, 6.92, 21.81], [4.275, 5.214, 19.855], [8.438, 6.764, 16.466], [0.061, 6.623, 14.314], [6.198, 2.222, 16.031], [2.656, 3.852, 15.868], [0.335, 5.1, 18.239], [8.98, 8.536, 16.934], [1.439, 6.525, 18.76], [2.046, 3.964, 13.748], [5.844, 8.771, 18.3], [7.134, 3.787, 15.89], [0.875, 5.044, 16.311], [5.737, 5.168, 16.019], [1.364, 6.632, 15.504], [4.66, 6.932, 12.06], [4.615, 0.105, 17.997], [3.053, 6.064, 15.426], [7.882, 7.65, 14.87], [1.334, 8.102, 16.379], [8.964, 7.4, 13.094], [10.029, 4.447, 14.545]]}, "structure_after_r2SCAN": {"cell_angstrom": [10.5, 10.5, 29.0], "elements": "Si Si Si O Si O Si O O O O Si Si Si Si O O Si O Si Si O O Si O Si O O Si O O Si O Si O Si Si O Si Si Si O O O O O O O O Si O O O O Si O O O O O O O O O O O O O O O O O O Hf Hf O O O O O O O O O Hf O O O O O O O O Hf O O O Hf O Hf O O Hf O Hf Hf Hf O O O Hf O O Hf Hf O O Hf O O Hf Hf O O O Hf Hf O O Hf Hf O Hf O O O O Hf Hf O O Hf O O Al O O Tm Al O O O Tm Al O O Al O O O O O Tm Tm", "tags": "10111100011101110101110110100110100001000111000001010100100100000101011121111211211122212221211122121122112222222211222211212111121121211212122111111111111111111111", "positions_angstrom": [[1.744, 7.1, 11.207], [4.583, 10.281, 6.277], [5.682, 6.053, 11.188], [8.321, 3.213, 14.452], [8.841, 1.838, 13.803], [8.212, 3.956, 10.282], [7.96, 3.932, 8.662], [3.571, 0.845, 5.519], [2.392, 4.998, 7.781], [2.437, 1.104, 12.634], [5.84, 6.861, 9.81], [8.412, 5.199, 11.282], [2.43, 1.911, 6.036], [3.632, 0.716, 11.59], [4.553, 3.172, 10.587], [3.037, 0.755, 10.059], [4.439, 0.126, 7.88], [1.95, 4.143, 12.048], [9.932, 1.533, 7.535], [0.895, 1.626, 12.446], [9.037, 0.25, 11.444], [1.398, 5.637, 11.753], [4.771, 2.489, 9.058], [3.962, 8.334, 12.584], [5.468, 4.476, 10.848], [3.667, 1.329, 8.681], [2.813, 6.825, 9.992], [2.744, 3.464, 5.608], [8.448, 7.494, 6.834], [8.606, 0.557, 14.704], [4.293, 9.761, 11.861], [3.612, 7.319, 6.564], [0.378, 7.871, 10.667], [7.721, 10.218, 6.095], [0.664, 5.128, 5.915], [2.115, 6.365, 8.612], [6.062, 6.389, 8.302], [0.144, 0.408, 11.729], [2.249, 4.91, 6.156], [8.604, 1.15, 8.389], [9.87, 1.815, 5.931], [3.117, 3.823, 10.957], [8.604, 9.287, 11.91], [8.797, 6.468, 10.311], [9.361, 3.34, 5.594], [0.924, 1.578, 5.466], [7.606, 2.42, 8.204], [9.434, 7.773, 8.111], [8.337, 8.736, 5.793], [9.994, 7.123, 9.473], [4.711, 6.505, 7.442], [4.761, 1.909, 11.613], [7.852, 10.403, 7.708], [8.339, 1.476, 12.305], [9.651, 4.77, 6.338], [9.295, 4.494, 7.91], [0.577, 6.064, 8.967], [6.132, 10.405, 5.75], [3.072, 6.178, 5.508], [9.363, 5.158, 12.539], [4.128, 8.732, 5.978], [7.008, 7.414, 7.528], [8.808, 6.131, 6.003], [6.715, 4.896, 8.292], [2.352, 7.602, 7.574], [4.35, 8.403, 14.099], [8.712, 0.802, 5.352], [2.378, 8.067, 12.311], [2.51, 1.845, 7.663], [8.856, 0.696, 9.894], [7.098, 5.939, 11.993], [0.859, 3.013, 11.601], [8.739, 1.958, 23.389], [3.229, 7.364, 19.296], [8.694, 10.705, 19.212], [7.438, 1.929, 19.245], [10.35, 0.281, 17.937], [8.708, 3.709, 21.435], [8.496, 5.335, 15.651], [9.882, 5.418, 19.786], [1.054, 8.944, 23.463], [4.58, 8.937, 19.833], [7.155, 3.915, 17.648], [2.212, 1.76, 19.16], [4.863, 5.446, 21.919], [8.742, 8.95, 23.399], [8.706, 10.697, 21.443], [4.51, 7.176, 17.667], [5.983, 3.699, 21.623], [3.493, 1.95, 23.401], [8.711, 7.208, 21.434], [4.7, 1.996, 19.803], [0.738, 7.202, 21.634], [3.362, 3.546, 19.356], [4.454, 3.72, 17.667], [7.231, 5.465, 19.636], [3.494, 8.941, 23.389], [7.452, 7.199, 23.016], [5.906, 8.904, 16.017], [10.118, 5.454, 21.92], [10.494, 2.083, 13.763], [9.753, 6.728, 17.679], [7.447, 3.704, 23.015], [3.459, 7.18, 21.441], [8.505, 7.156, 19.356], [3.457, 10.732, 19.346], [10.119, 8.949, 21.932], [3.453, 10.703, 21.444], [3.454, 3.69, 21.436], [3.492, 5.437, 23.395], [10.119, 1.952, 21.928], [1.052, 1.952, 23.458], [1.049, 5.452, 23.453], [7.45, 10.701, 23.023], [7.73, 9.672, 15.69], [1.616, 2.475, 16.287], [0.731, 3.702, 21.637], [2.203, 10.697, 23.033], [6.303, 8.947, 23.447], [0.732, 10.699, 21.649], [8.512, 3.713, 19.312], [5.859, 5.432, 18.105], [6.298, 5.45, 23.445], [7.342, 10.71, 17.479], [8.739, 5.458, 23.386], [4.885, 7.179, 15.568], [6.014, 1.936, 17.698], [7.172, 7.028, 17.63], [9.826, 3.76, 17.77], [2.202, 7.194, 23.026], [0.474, 8.67, 17.817], [1.697, 4.143, 18.552], [4.862, 1.951, 21.925], [9.963, 8.798, 19.733], [6.3, 1.957, 23.448], [9.874, 2.022, 19.808], [7.508, 8.98, 19.525], [4.87, 8.945, 21.923], [0.656, 2.209, 17.939], [5.978, 10.7, 21.639], [2.253, 9.207, 18.834], [2.203, 3.698, 23.024], [5.984, 7.196, 21.624], [4.367, 5.472, 19.681], [8.528, 6.977, 16.315], [0.172, 6.753, 14.177], [6.199, 2.498, 15.856], [2.846, 4.063, 15.771], [0.431, 5.354, 18.079], [9.049, 8.774, 16.816], [1.536, 6.781, 18.595], [2.156, 4.039, 13.654], [5.936, 9.025, 18.132], [7.195, 4.026, 15.732], [1.014, 5.276, 16.206], [5.824, 5.392, 15.854], [1.474, 6.836, 15.355], [4.688, 6.944, 12.065], [4.692, 0.352, 17.809], [3.155, 6.259, 15.258], [8.006, 7.839, 14.735], [1.418, 8.337, 16.178], [9.074, 7.478, 12.959], [10.158, 4.566, 14.509]]}, "notes_on_the_results": {"known_limit": "Where our DFT code holds a lanthanide's 4f shell in the core, it uses pslibrary's PAW files with an added f projector. That projector was set by agreement with VASP, so a repeat in VASP isn't wholly independent. "}, "run_times": ["melt and quench of 2 cells with the learned potential PET-MAD, 64 runs (164 atoms): 3,037 to 5,929 s each on 4 vCPUs (AMD EPYC, Intel Xeon).", "r²SCAN relaxation in our DFT code, 127 runs (164 atoms): 94 to 840 s each on 16 vCPUs (AMD EPYC, Intel Xeon).", "HSE06 single point in our DFT code, 4 runs (164 atoms): 530 to 1,198 s each on 16 vCPUs (AMD EPYC, Intel Xeon)."]}